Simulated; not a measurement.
{"material": "amorphous Si₀.₈Zr₀.₂O₂ on Ga₂AsSb", "family": "amorphous insulators on silicon, germanium and other cubic channels", "design": {"channel": "Ga2AsSb", "host": "Si", "guest": "Zr", "share": 0.2, "nitrogen": 0}, "what": "one periodic stack of amorphous Si₀.₈Zr₀.₂O₂ and Ga₂AsSb(001), with two interfaces", "formula": "Ga48Zr10As20O112Sb20Si40", "method": "A stack is periodic, with two abrupt interfaces on Ga₂AsSb(001), and has no native oxide, interlayer, hydrogen or fixed charge. Both of the channel's faces end in Ga. The insulator has just enough extra anions to take the electrons of the faces' cut bonds. The channel is an unstrained, ordered cell of eight atoms, and not a random alloy. The insulator was melted and quenched between the faces by the learned potential PET-MAD, with every mass set to 25 u, under restraints that keep the channel whole, its back bonds free of anions, the anions apart and the film unpolarised. Then r²SCAN relaxed it for up to about eight steps at one k-point, with the channel's inner planes held, and lined up the two sides by the potentials at their atoms. The insulator's edges are medians over 6 cells of the glass alone, which PET-MAD quenched and r²SCAN relaxed. They are from PBE0 with 1/ε∞ of exact exchange, in one snapshot of PET-MAD's zero-point and 300 K vibrations. The channel's edges are HSE06's at r²SCAN's lattice, with the valence edge raised as spin–orbit coupling raises r²SCAN's. The code is our DFT code, but for the channel's lattice and spin–orbit shift and the glass's ε∞, which are VASP's.", "check_against_measurements": {"summary": "This method failed its check, against internal photoemission from one group on 12 channels and photoemission from seven groups on silicon. Between channels, a change in the insulator's conduction edge over the channel's valence edge was 0.68 eV off (root mean square), where 0.5 was allowed and predicting no change gives 0.70. A change of insulator was 0.69 eV off for electrons, against 0.64, and 0.87 for holes, against 0.92. Without silica, both were about twice as far off as predicting no change. Against internal photoemission, the conduction edges of insulators other than silica lay 0.5 eV too low on silicon, on average, and 0.5 eV too high on germanium. Barriers for holes were 0.7 eV too high on average, and Al₂O₃'s and HfO₂'s on silicon 0.9 to 2.3 eV too high. Nine of the alloy channels weren't compared, SiGe among them. The channel's gap, which the barrier for electrons subtracts, is unchecked, as are the density, the permittivity and the bonds.", "properties": {}}, "caveats": ["The potential feels no long-range field, and it sets where the ions near the interface end up, and so the interface's dipole. Melting eight pairs again in r²SCAN moved their mean barriers by up to 0.7 eV, and the standard errors leave that out.", "A stack has a gap if r²SCAN gives it over 0.3 eV at its one k-point. The others are averaged in, and the mean is unsound if they are the majority.", "By our own rule, a cell is partly crystallised if its cations' strongest Bragg peak is over half a perfect crystal's. Glassy ones have 0.15 to 0.4 of it, and some lie between.", "The hybrid's gaps of these glasses can miss those of real films by about 2 eV either way. Silica's is 9.9 eV against a measured 8.9 (Afanas'ev and Stesmans, 2000)."], "this_stack": {"electron_barrier_ev": 4.33, "hole_barrier_ev": 4.245, "r2scan_gap_at_one_k_point_ev": 1.181}, "mean_of_all_stacks": {"electron_barrier_ev": 3.943, "hole_barrier_ev": 4.633, "percent_with_a_gap": 100.0}, "partly_crystallised": false, "strongest_bragg_peak_of_the_cations": 0.148, "mean_atom_of_the_channel_faces": {"bonds_to_insulator_anions": 2.062, "bonds_to_insulator_cations": 0.062, "bonds_along_the_face": 0.0, "share_with_under_four_bonds": 0.125}, "largest_force_left_ev_angstrom": 0.131, "quench_ps": 13.8, "structure_from_learned_potential": {"lattice_angstrom": [[11.814, 0.0, 0.0], [0.0, 11.814, 0.0], [0.0, 0.0, 33.007]], "sites_fractional": [["Ga", 0.9941, 0.9698, 0.451], ["Ga", 0.2728, 0.2843, 0.431], ["Ga", 0.0186, 0.5009, 0.4382], ["Ga", 0.2173, 0.7217, 0.4407], ["Ga", 0.4849, 0.9703, 0.4355], ["Ga", 0.7931, 0.2925, 0.4497], ["Ga", 0.5044, 0.4716, 0.4452], ["Ga", 0.7312, 0.7472, 0.447], ["As", 0.1267, 0.3784, 0.3938], ["Sb", 0.385, 0.1275, 0.3963], ["As", 0.1225, 0.8726, 0.4021], ["Sb", 0.3862, 0.6239, 0.4044], ["As", 0.6417, 0.377, 0.401], ["Sb", 0.8814, 0.1234, 0.4076], ["As", 0.6352, 0.8774, 0.4001], ["Sb", 0.876, 0.6331, 0.4026], ["Ga", 0.0061, 0.2439, 0.3568], ["Ga", 0.2387, 0.9989, 0.357], ["Ga", 0.0103, 0.7507, 0.3567], ["Ga", 0.2499, 0.5098, 0.3562], ["Ga", 0.5238, 0.2567, 0.3559], ["Ga", 0.7471, 0.0107, 0.3579], ["Ga", 0.5112, 0.7498, 0.3576], ["Ga", 0.7443, 0.5077, 0.3571], ["As", 0.125, 0.125, 0.3132], ["Sb", 0.375, 0.375, 0.3132], ["As", 0.125, 0.625, 0.3132], ["Sb", 0.375, 0.875, 0.3132], ["As", 0.625, 0.125, 0.3132], ["Sb", 0.875, 0.375, 0.3132], ["As", 0.625, 0.625, 0.3132], ["Sb", 0.875, 0.875, 0.3132], ["Ga", 0.0087, 0.0, 0.2684], ["Ga", 0.2413, 0.25, 0.2684], ["Ga", 0.0087, 0.5, 0.2684], ["Ga", 0.2413, 0.75, 0.2684], ["Ga", 0.5087, 0.0, 0.2684], ["Ga", 0.7413, 0.25, 0.2684], ["Ga", 0.5087, 0.5, 0.2684], ["Ga", 0.7413, 0.75, 0.2684], ["As", 0.125, 0.375, 0.2237], ["Sb", 0.375, 0.125, 0.2237], ["As", 0.125, 0.875, 0.2237], ["Sb", 0.375, 0.625, 0.2237], ["As", 0.625, 0.375, 0.2237], ["Sb", 0.875, 0.125, 0.2237], ["As", 0.625, 0.875, 0.2237], ["Sb", 0.875, 0.625, 0.2237], ["Ga", 0.0087, 0.25, 0.179], ["Ga", 0.2413, 0.0, 0.179], ["Ga", 0.0087, 0.75, 0.179], ["Ga", 0.2413, 0.5, 0.179], ["Ga", 0.5087, 0.25, 0.179], ["Ga", 0.7413, 0.0, 0.179], ["Ga", 0.5087, 0.75, 0.179], ["Ga", 0.7413, 0.5, 0.179], ["As", 0.125, 0.125, 0.1342], ["Sb", 0.375, 0.375, 0.1342], ["As", 0.125, 0.625, 0.1342], ["Sb", 0.375, 0.875, 0.1342], ["As", 0.625, 0.125, 0.1342], ["Sb", 0.875, 0.375, 0.1342], ["As", 0.625, 0.625, 0.1342], ["Sb", 0.875, 0.875, 0.1342], ["Ga", 0.0129, 0.0021, 0.0889], ["Ga", 0.238, 0.2519, 0.0878], ["Ga", 0.0007, 0.5045, 0.0893], ["Ga", 0.2484, 0.7438, 0.0902], ["Ga", 0.5069, 0.0053, 0.0858], ["Ga", 0.7451, 0.248, 0.0866], ["Ga", 0.5046, 0.5026, 0.0882], ["Ga", 0.7393, 0.7478, 0.0884], ["As", 0.1205, 0.3895, 0.046], ["Sb", 0.3648, 0.1281, 0.0389], ["As", 0.1439, 0.8794, 0.0502], ["Sb", 0.3864, 0.6367, 0.0399], ["As", 0.6271, 0.3862, 0.0439], ["Sb", 0.8912, 0.1326, 0.0401], ["As", 0.6348, 0.8759, 0.0421], ["Sb", 0.8644, 0.6225, 0.0395], ["Ga", 0.0029, 0.2907, 0.9948], ["Ga", 0.27, 0.9654, 0.9889], ["Ga", 0.021, 0.7593, 0.0109], ["Ga", 0.2173, 0.5372, 0.0033], ["Ga", 0.5024, 0.2748, 0.0001], ["Ga", 0.801, 0.9595, 0.0024], ["Ga", 0.5067, 0.7839, 0.9894], ["Ga", 0.6975, 0.5376, 0.9913], ["O", 0.9685, 0.1069, 0.5872], ["O", 0.4237, 0.3185, 0.822], ["O", 0.9732, 0.2646, 0.7497], ["Si", 0.3272, 0.8719, 0.5072], ["O", 0.4731, 0.2562, 0.4971], ["Si", 0.0153, 0.3971, 0.5172], ["O", 0.4946, 0.6989, 0.7855], ["O", 0.5774, 0.4483, 0.497], ["O", 0.3713, 0.8511, 0.9741], ["Si", 0.4428, 0.3682, 0.9147], ["Si", 0.5387, 0.8074, 0.6626], ["O", 0.4019, 0.3976, 0.6871], ["O", 0.1306, 0.6682, 0.9765], ["Si", 0.1034, 0.3157, 0.6581], ["O", 0.0615, 0.0789, 0.481], ["Si", 0.7614, 0.7302, 0.6466], ["O", 0.3245, 0.0117, 0.8567], ["O", 0.5675, 0.553, 0.7293], ["O", 0.034, 0.8981, 0.5986], ["O", 0.119, 0.608, 0.4628], ["O", 0.3571, 0.4006, 0.4558], ["O", 0.5252, 0.0716, 0.8921], ["O", 0.7299, 0.621, 0.6735], ["O", 0.5468, 0.386, 0.884], ["O", 0.9064, 0.1185, 0.6939], ["O", 0.8426, 0.377, 0.8916], ["O", 0.358, 0.6761, 0.5953], ["O", 0.5278, 0.8099, 0.9245], ["O", 0.7893, 0.542, 0.5466], ["Si", 0.2134, 0.466, 0.9121], ["Si", 0.0205, 0.9104, 0.9418], ["O", 0.692, 0.0755, 0.6811], ["O", 0.3693, 0.3009, 0.5691], ["Zr", 0.3184, 0.3367, 0.5149], ["O", 0.3977, 0.2358, 0.9037], ["Si", 0.8706, 0.2759, 0.8612], ["Si", 0.1269, 0.8006, 0.6054], ["O", 0.2626, 0.1708, 0.8163], ["O", 0.286, 0.7342, 0.7818], ["O", 0.4181, 0.9116, 0.7756], ["O", 0.2924, 0.5602, 0.7252], ["O", 0.944, 0.5836, 0.6143], ["Si", 0.4874, 0.3407, 0.5893], ["O", 0.9807, 0.2902, 0.5442], ["O", 0.8116, 0.0102, 0.8002], ["Si", 0.9235, 0.979, 0.5968], ["O", 0.9032, 0.3869, 0.971], ["O", 0.7571, 0.6956, 0.5981], ["O", 0.9928, 0.2182, 0.8725], ["O", 0.5034, 0.2788, 0.6315], ["O", 0.5796, 0.1018, 0.8153], ["O", 0.1593, 0.1575, 0.5486], ["O", 0.0382, 0.7859, 0.9192], ["Zr", 0.8047, 0.8254, 0.7717], ["O", 0.7054, 0.2607, 0.4925], ["Zr", 0.3762, 0.8756, 0.9033], ["Si", 0.8025, 0.3617, 0.9391], ["O", 0.7446, 0.9572, 0.8771], ["Si", 0.9847, 0.6565, 0.6556], ["Si", 0.6075, 0.6978, 0.9158], ["O", 0.5425, 0.1617, 0.9608], ["O", 0.1499, 0.5838, 0.9013], ["O", 0.5987, 0.4569, 0.6599], ["O", 0.1159, 0.2025, 0.687], ["Si", 0.9839, 0.2243, 0.7039], ["O", 0.2522, 0.7589, 0.4946], ["O", 0.7031, 0.1562, 0.7546], ["O", 0.1414, 0.9533, 0.9573], ["O", 0.9329, 0.4831, 0.7625], ["Si", 0.5119, 0.9468, 0.7427], ["O", 0.0011, 0.5929, 0.6979], ["Si", 0.6876, 0.0582, 0.7887], ["Si", 0.2033, 0.0769, 0.8482], ["O", 0.8971, 0.8432, 0.8454], ["O", 0.3162, 0.5252, 0.5372], ["O", 0.9198, 0.7221, 0.5468], ["O", 0.3149, 0.5175, 0.8044], ["O", 0.4062, 0.808, 0.8479], ["O", 0.1516, 0.3612, 0.8895], ["Si", 0.4471, 0.1239, 0.9292], ["O", 0.5869, 0.2711, 0.7037], ["O", 0.1911, 0.416, 0.6699], ["Zr", 0.6977, 0.0909, 0.9154], ["O", 0.0117, 0.5225, 0.5373], ["O", 0.1407, 0.7226, 0.5647], ["O", 0.8513, 0.9335, 0.5565], ["Si", 0.3665, 0.814, 0.5967], ["O", 0.7957, 0.16, 0.8638], ["Zr", 0.9199, 0.0128, 0.8532], ["Si", 0.6036, 0.5762, 0.6833], ["O", 0.088, 0.0193, 0.8331], ["O", 0.7409, 0.7723, 0.5049], ["O", 0.6109, 0.6576, 0.9648], ["Zr", 0.254, 0.345, 0.802], ["Si", 0.8185, 0.0162, 0.6845], ["O", 0.2554, 0.7681, 0.9117], ["Si", 0.7653, 0.8262, 0.8628], ["Si", 0.0522, 0.2077, 0.575], ["Si", 0.0972, 0.2395, 0.9045], ["O", 0.3857, 0.8587, 0.5505], ["O", 0.9402, 0.3963, 0.4738], ["O", 0.1022, 0.7172, 0.6427], ["O", 0.6391, 0.6241, 0.458], ["Si", 0.4155, 0.581, 0.5676], ["O", 0.8913, 0.7578, 0.6572], ["O", 0.6122, 0.5287, 0.8044], ["O", 0.5039, 0.0765, 0.726], ["O", 0.5008, 0.8638, 0.7043], ["O", 0.7311, 0.7372, 0.8989], ["O", 0.9231, 0.8657, 0.4825], ["O", 0.699, 0.7069, 0.7513], ["Si", 0.5904, 0.3107, 0.5117], ["O", 0.8717, 0.3234, 0.8155], ["O", 0.7023, 0.7926, 0.8218], ["O", 0.2507, 0.9857, 0.5054], ["O", 0.1514, 0.3995, 0.506], ["O", 0.6713, 0.831, 0.653], ["O", 0.9702, 0.3334, 0.6717], ["O", 0.6375, 0.9443, 0.7638], ["O", 0.5196, 0.6713, 0.6632], ["Si", 0.1766, 0.1005, 0.5045], ["O", 0.8269, 0.918, 0.7176], ["Si", 0.2543, 0.6048, 0.7708], ["O", 0.4678, 0.8573, 0.6245], ["Si", 0.5216, 0.3505, 0.673], ["O", 0.0896, 0.3701, 0.8054], ["Si", 0.622, 0.1449, 0.7154], ["O", 0.5076, 0.6455, 0.5398], ["O", 0.0741, 0.2294, 0.9513], ["Si", 0.8611, 0.8292, 0.5246], ["O", 0.2578, 0.3458, 0.7436], ["O", 0.109, 0.2854, 0.6097], ["O", 0.7083, 0.4585, 0.9453], ["O", 0.1837, 0.1428, 0.8904], ["O", 0.596, 0.3123, 0.5606], ["O", 0.7232, 0.9852, 0.9572], ["O", 0.2477, 0.202, 0.4807], ["O", 0.1185, 0.5966, 0.7685], ["O", 0.423, 0.8807, 0.4721], ["O", 0.3509, 0.0346, 0.9388], ["Zr", 0.1592, 0.6029, 0.5254], ["Si", 0.9931, 0.601, 0.7483], ["O", 0.9301, 0.7152, 0.761], ["O", 0.8491, 0.9802, 0.6371], ["O", 0.4555, 0.3801, 0.9621], ["Si", 0.1444, 0.7022, 0.9273], ["Si", 0.2838, 0.4326, 0.7069], ["Zr", 0.4387, 0.1561, 0.8405], ["Si", 0.6025, 0.6266, 0.7697], ["Zr", 0.655, 0.6061, 0.5182], ["Si", 0.9676, 0.3641, 0.7837], ["O", 0.9351, 0.8739, 0.9805], ["O", 0.3468, 0.4567, 0.894], ["O", 0.2473, 0.863, 0.6123], ["O", 0.223, 0.4472, 0.9593], ["Si", 0.4016, 0.7911, 0.8001], ["O", 0.4766, 0.4788, 0.5907], ["O", 0.5428, 0.6169, 0.8839], ["O", 0.7587, 0.2319, 0.9416], ["Si", 0.8628, 0.6246, 0.5768], ["Zr", 0.4922, 0.5009, 0.8438], ["O", 0.9579, 0.9973, 0.9121]]}, "structure_after_r2scan": {"lattice_angstrom": [[11.814, 0.0, 0.0], [0.0, 11.814, 0.0], [0.0, 0.0, 33.007]], "sites_fractional": [["Ga", 0.9929, 0.9709, 0.4521], ["Ga", 0.2759, 0.2904, 0.434], ["Ga", 0.0203, 0.5028, 0.4426], ["Ga", 0.2132, 0.7278, 0.4439], ["Ga", 0.4832, 0.9641, 0.4384], ["Ga", 0.7553, 0.2726, 0.4464], ["Ga", 0.515, 0.4952, 0.4503], ["Ga", 0.7204, 0.7397, 0.449], ["As", 0.1264, 0.3806, 0.3964], ["Sb", 0.381, 0.1249, 0.4005], ["As", 0.1183, 0.8725, 0.4029], ["Sb", 0.3795, 0.6269, 0.4066], ["As", 0.6294, 0.3815, 0.4016], ["Sb", 0.8769, 0.1212, 0.4086], ["As", 0.6312, 0.8732, 0.4011], ["Sb", 0.8735, 0.6303, 0.4058], ["Ga", 0.0059, 0.2449, 0.3581], ["Ga", 0.2382, 0.9983, 0.3578], ["Ga", 0.0065, 0.7478, 0.3576], ["Ga", 0.2488, 0.5092, 0.3569], ["Ga", 0.5168, 0.2516, 0.3568], ["Ga", 0.7451, 0.0082, 0.358], ["Ga", 0.5066, 0.7472, 0.3578], ["Ga", 0.7452, 0.5064, 0.3577], ["As", 0.125, 0.125, 0.3132], ["Sb", 0.375, 0.375, 0.3132], ["As", 0.125, 0.625, 0.3132], ["Sb", 0.375, 0.875, 0.3132], ["As", 0.625, 0.125, 0.3132], ["Sb", 0.875, 0.375, 0.3132], ["As", 0.625, 0.625, 0.3132], ["Sb", 0.875, 0.875, 0.3132], ["Ga", 0.0087, 0.0, 0.2684], ["Ga", 0.2413, 0.25, 0.2684], ["Ga", 0.0087, 0.5, 0.2684], ["Ga", 0.2413, 0.75, 0.2684], ["Ga", 0.5087, 0.0, 0.2684], ["Ga", 0.7413, 0.25, 0.2684], ["Ga", 0.5087, 0.5, 0.2684], ["Ga", 0.7413, 0.75, 0.2684], ["As", 0.125, 0.375, 0.2237], ["Sb", 0.375, 0.125, 0.2237], ["As", 0.125, 0.875, 0.2237], ["Sb", 0.375, 0.625, 0.2237], ["As", 0.625, 0.375, 0.2237], ["Sb", 0.875, 0.125, 0.2237], ["As", 0.625, 0.875, 0.2237], ["Sb", 0.875, 0.625, 0.2237], ["Ga", 0.0087, 0.25, 0.179], ["Ga", 0.2413, 0.0, 0.179], ["Ga", 0.0087, 0.75, 0.179], ["Ga", 0.2413, 0.5, 0.179], ["Ga", 0.5087, 0.25, 0.179], ["Ga", 0.7413, 0.0, 0.179], ["Ga", 0.5087, 0.75, 0.179], ["Ga", 0.7413, 0.5, 0.179], ["As", 0.125, 0.125, 0.1342], ["Sb", 0.375, 0.375, 0.1342], ["As", 0.125, 0.625, 0.1342], ["Sb", 0.375, 0.875, 0.1342], ["As", 0.625, 0.125, 0.1342], ["Sb", 0.875, 0.375, 0.1342], ["As", 0.625, 0.625, 0.1342], ["Sb", 0.875, 0.875, 0.1342], ["Ga", 0.0133, 0.0018, 0.0897], ["Ga", 0.2381, 0.2504, 0.089], ["Ga", 0.9987, 0.505, 0.0895], ["Ga", 0.2502, 0.7414, 0.0908], ["Ga", 0.5071, 0.0052, 0.0865], ["Ga", 0.7467, 0.2463, 0.0873], ["Ga", 0.5062, 0.5003, 0.089], ["Ga", 0.7401, 0.7466, 0.0891], ["As", 0.1195, 0.3856, 0.0481], ["Sb", 0.362, 0.1254, 0.0405], ["As", 0.1442, 0.8776, 0.0518], ["Sb", 0.3843, 0.6295, 0.041], ["As", 0.6288, 0.3837, 0.0455], ["Sb", 0.8912, 0.1299, 0.0412], ["As", 0.632, 0.8737, 0.0443], ["Sb", 0.8618, 0.6207, 0.0398], ["Ga", 0.0008, 0.2882, 0.9975], ["Ga", 0.2699, 0.9599, 0.9913], ["Ga", 0.0187, 0.7576, 0.0137], ["Ga", 0.2138, 0.5304, 0.0053], ["Ga", 0.5002, 0.2726, 0.0037], ["Ga", 0.7972, 0.9573, 0.0055], ["Ga", 0.5036, 0.7759, 0.9934], ["Ga", 0.6936, 0.5344, 0.9932], ["O", 0.9564, 0.1037, 0.5896], ["O", 0.4166, 0.315, 0.8274], ["O", 0.9449, 0.2557, 0.7526], ["Si", 0.329, 0.8765, 0.5104], ["O", 0.4704, 0.2606, 0.4997], ["Si", 0.0176, 0.4044, 0.524], ["O", 0.4871, 0.6755, 0.7912], ["O", 0.574, 0.4532, 0.5035], ["O", 0.3693, 0.8432, 0.9786], ["Si", 0.4381, 0.3663, 0.9192], ["Si", 0.5371, 0.7896, 0.6625], ["O", 0.395, 0.3917, 0.6888], ["O", 0.1283, 0.6628, 0.9805], ["Si", 0.0936, 0.2998, 0.663], ["O", 0.0663, 0.0777, 0.4811], ["Si", 0.7566, 0.7068, 0.6406], ["O", 0.3259, 0.0059, 0.861], ["O", 0.5611, 0.5399, 0.7296], ["O", 0.0274, 0.8962, 0.6021], ["O", 0.1179, 0.6132, 0.4675], ["O", 0.3579, 0.4104, 0.458], ["O", 0.5248, 0.0782, 0.895], ["O", 0.723, 0.6046, 0.6712], ["O", 0.5423, 0.3814, 0.8883], ["O", 0.8908, 0.107, 0.697], ["O", 0.8537, 0.3683, 0.8983], ["O", 0.351, 0.6757, 0.6007], ["O", 0.5237, 0.8054, 0.9255], ["O", 0.8015, 0.5217, 0.5436], ["Si", 0.2092, 0.4618, 0.9142], ["Si", 0.0171, 0.9106, 0.9454], ["O", 0.6783, 0.0631, 0.6809], ["O", 0.3592, 0.298, 0.5701], ["Zr", 0.3217, 0.35, 0.516], ["O", 0.3896, 0.2347, 0.9097], ["Si", 0.8715, 0.2721, 0.8647], ["Si", 0.1212, 0.8007, 0.6098], ["O", 0.2604, 0.1636, 0.8208], ["O", 0.2775, 0.7203, 0.7848], ["O", 0.415, 0.8893, 0.7764], ["O", 0.2828, 0.5471, 0.7287], ["O", 0.9483, 0.5733, 0.6168], ["Si", 0.4747, 0.3346, 0.5924], ["O", 0.9863, 0.2946, 0.5502], ["O", 0.8071, 0.0021, 0.8037], ["Si", 0.9155, 0.9739, 0.5978], ["O", 0.892, 0.3839, 0.9794], ["O", 0.7641, 0.6675, 0.5929], ["O", 0.9957, 0.2133, 0.8719], ["O", 0.4886, 0.2649, 0.6336], ["O", 0.5779, 0.0957, 0.8182], ["O", 0.1505, 0.1417, 0.5523], ["O", 0.0335, 0.7831, 0.925], ["Zr", 0.7926, 0.8139, 0.7707], ["O", 0.7001, 0.2621, 0.4963], ["Zr", 0.3728, 0.8674, 0.9052], ["Si", 0.8006, 0.3569, 0.9439], ["O", 0.7392, 0.9524, 0.8806], ["Si", 0.9795, 0.6505, 0.657], ["Si", 0.6035, 0.6931, 0.9178], ["O", 0.5379, 0.1574, 0.9655], ["O", 0.1425, 0.5791, 0.9051], ["O", 0.5962, 0.4356, 0.6629], ["O", 0.1009, 0.1921, 0.6949], ["Si", 0.9659, 0.2142, 0.7072], ["O", 0.2486, 0.7666, 0.4983], ["O", 0.6937, 0.1394, 0.7548], ["O", 0.1384, 0.9528, 0.9611], ["O", 0.9208, 0.4782, 0.7645], ["Si", 0.5106, 0.9258, 0.7444], ["O", 0.9927, 0.588, 0.7], ["Si", 0.6829, 0.0474, 0.7909], ["Si", 0.2033, 0.069, 0.8523], ["O", 0.9023, 0.8401, 0.8563], ["O", 0.326, 0.5364, 0.5394], ["O", 0.9262, 0.7166, 0.5461], ["O", 0.2989, 0.5069, 0.8084], ["O", 0.3965, 0.7954, 0.8501], ["O", 0.1541, 0.3562, 0.8895], ["Si", 0.4444, 0.122, 0.9327], ["O", 0.5662, 0.2536, 0.7073], ["O", 0.1794, 0.4008, 0.6756], ["Zr", 0.6964, 0.088, 0.9185], ["O", 0.0092, 0.528, 0.5477], ["O", 0.1402, 0.7203, 0.5702], ["O", 0.8461, 0.9238, 0.5584], ["Si", 0.3576, 0.8138, 0.6009], ["O", 0.7967, 0.1567, 0.8687], ["Zr", 0.919, 0.0069, 0.8567], ["Si", 0.5982, 0.5594, 0.683], ["O", 0.0887, 0.0084, 0.8385], ["O", 0.7429, 0.7667, 0.5066], ["O", 0.6055, 0.6549, 0.9675], ["Zr", 0.2442, 0.3366, 0.8054], ["Si", 0.8055, 0.0057, 0.6843], ["O", 0.251, 0.7628, 0.9168], ["Si", 0.7671, 0.8215, 0.8672], ["Si", 0.0483, 0.1988, 0.5782], ["Si", 0.0963, 0.2358, 0.9052], ["O", 0.3778, 0.8603, 0.5553], ["O", 0.9545, 0.4074, 0.4805], ["O", 0.0951, 0.7197, 0.6479], ["O", 0.625, 0.6235, 0.4652], ["Si", 0.4168, 0.5808, 0.5748], ["O", 0.8798, 0.7452, 0.6563], ["O", 0.6079, 0.5095, 0.8057], ["O", 0.4962, 0.0544, 0.7281], ["O", 0.5176, 0.8384, 0.7074], ["O", 0.7289, 0.7329, 0.9032], ["O", 0.9269, 0.8666, 0.4849], ["O", 0.6891, 0.6916, 0.7547], ["Si", 0.5858, 0.3153, 0.5155], ["O", 0.8629, 0.3268, 0.8204], ["O", 0.7124, 0.784, 0.8253], ["O", 0.2617, 0.9954, 0.506], ["O", 0.1549, 0.4192, 0.5166], ["O", 0.6651, 0.8073, 0.6463], ["O", 0.9591, 0.3215, 0.6744], ["O", 0.631, 0.9297, 0.7692], ["O", 0.5124, 0.654, 0.6636], ["Si", 0.1776, 0.1038, 0.5062], ["O", 0.8103, 0.9073, 0.7177], ["Si", 0.2423, 0.5925, 0.7735], ["O", 0.4565, 0.8536, 0.6307], ["Si", 0.5107, 0.3353, 0.6747], ["O", 0.0792, 0.358, 0.8045], ["Si", 0.6094, 0.1284, 0.7162], ["O", 0.5251, 0.6415, 0.555], ["O", 0.065, 0.2344, 0.9516], ["Si", 0.8634, 0.8233, 0.5252], ["O", 0.2604, 0.3326, 0.7475], ["O", 0.1069, 0.2635, 0.616], ["O", 0.7068, 0.4556, 0.9475], ["O", 0.1826, 0.1353, 0.8947], ["O", 0.5873, 0.315, 0.5648], ["O", 0.7164, 0.983, 0.9611], ["O", 0.2389, 0.2172, 0.4861], ["O", 0.1068, 0.5879, 0.7714], ["O", 0.4325, 0.8772, 0.4782], ["O", 0.3546, 0.0253, 0.9418], ["Zr", 0.1653, 0.6086, 0.5287], ["Si", 0.9836, 0.5941, 0.7497], ["O", 0.9224, 0.7088, 0.7637], ["O", 0.8394, 0.972, 0.6378], ["O", 0.4531, 0.3808, 0.9667], ["Si", 0.139, 0.6974, 0.9311], ["Si", 0.2773, 0.4197, 0.7101], ["Zr", 0.4376, 0.1519, 0.8433], ["Si", 0.5938, 0.6072, 0.7709], ["Zr", 0.6652, 0.6061, 0.5267], ["Si", 0.9535, 0.3583, 0.7851], ["O", 0.9337, 0.8758, 0.9851], ["O", 0.3444, 0.4574, 0.899], ["O", 0.2402, 0.864, 0.6178], ["O", 0.2129, 0.4388, 0.9615], ["Si", 0.3946, 0.7733, 0.8024], ["O", 0.4564, 0.4708, 0.5997], ["O", 0.5409, 0.6094, 0.8864], ["O", 0.7533, 0.2285, 0.947], ["Si", 0.8885, 0.6002, 0.572], ["Zr", 0.4888, 0.4918, 0.8463], ["O", 0.9536, 0.9998, 0.9169]]}, "definitions": "The barrier for holes is the channel's valence edge less the insulator's, and that for electrons is the insulator's conduction edge less the channel's. By our own rule, the glass's valence edge passes over one filled level for every 20 anions, which in oxides usually puts it 0.2 to 0.7 eV under the highest, and with nitrogen can put it further. Its conduction edge passes over up to as many empty levels that are spread over fewer than ten atoms.", "run_times": ["r²SCAN and HSE06 on the channel's crystal in our DFT code (8 atoms): 91 s on 16 vCPUs (AMD EPYC).", "melt, quench and vibrations of the glass with PET-MAD, 6 runs (105 atoms): 2,096 to 2,919 s each on 4 vCPUs (AMD EPYC).", "r²SCAN relaxation of the glass in our DFT code, 6 runs (105 atoms): 147 to 298 s each on 16 vCPUs (AMD EPYC, Intel Xeon).", "levels of the glass in our DFT code, once with HSE06 and twice with dielectric-dependent PBE0, 6 runs (105 atoms): 172 to 448 s each on 16 vCPUs (AMD EPYC, Intel Xeon).", "melt and quench of the insulator on the channel with PET-MAD, 10 runs (250 atoms): 968 to 1,474 s each on 16 vCPUs (AMD EPYC).", "r²SCAN relaxation of the stack in our DFT code, 10 runs (250 atoms): 238 to 659 s each on 16 vCPUs (AMD EPYC, Intel Xeon)."]}